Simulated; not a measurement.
{"formula": "Ba6Au2N", "space_group": "P2_1/c", "property": "Bader charges", "method": {"name": "r²SCAN, with Bader's analysis of the density", "program": "our DFT code", "known_error": "In our tests on over 100 crystals, our DFT code's and VASP's mean charges of an element differed by 0.01 e in the median, and by about 0.3 e at most, in perchlorates, where our DFT code's match a calculation with all the electrons."}, "notes": ["Sites are numbered by element in the order of the structure's list, and are given only where an element's atoms differ by 0.05 e or more.", "A Bader charge is not an oxidation state: in a salt it's usually smaller, and in an alloy it also counts how the atoms share the space.", "Our own script averages the atoms' charges, and gives any maximum of the density on a bond between two like atoms of a non-metal or metalloid to those atoms.", "The values leave out spin–orbit coupling.", "The remaining notes are on the crystal's structure and ground state.", "r²SCAN can give a metal moments that are too large, or that the real one lacks, and can choose the wrong order."], "caution": "Some of these results are doubtful; see the notes after them.", "values": {"mean_charges_e": null}, "structure": {"cell": {"a": 7.658, "b": 8.455, "c": 13.195, "beta": 124.83}, "sites": [["Ba", "4e", 0.1237, 0.0332, 0.2363], ["Ba", "4e", 0.214, 0.7075, 0.0566], ["Ba", "4e", 0.355, 0.1624, 0.0572], ["Au", "4e", 0.2912, 0.1025, 0.7496], ["N", "2a", 0, 0, 0]], "relaxed_in": "r²SCAN", "starting_structure": "a calculated one from the Alexandria database"}, "ground_state": {"method": "r²SCAN", "program": "our DFT code", "energy_above_hull_meV_per_atom": 17, "magnetic_order": "ferromagnetic", "kind_of_order_is_decided_in_this_method": false}, "notes_on_the_results": {"notes": ["A run for this analysis departs from the ground state's: a moment differs by 0.18 μB. So one of the two isn't converged, or they are in different states. For that reason its figures, which follow, don't count as the crystal's values.", "Bader charges, in e, as each element's mean: Ba +0.96, Au −1.86 and N −1.86.", "The density has maxima away from the nuclei, whose 0.16 electrons per formula unit belong to no atom.", "Where an element's atoms differ, their charges by site are: Ba1 +0.91, Ba2 +0.95 and Ba3 +1.01.", "The atoms' regions have mean volumes, in Å³, of: Ba 37.3, Au 51.0 and N 19.9.", "The remaining notes are on the crystal's structure and ground state.", "The magnetic order is undecided, since a rougher run with opposed spins, which are slight within the atomic spheres, ended near or below parallel spins and wasn't followed up."]}, "run_times": {"this_property": ["Our DFT code, r²SCAN single point with Bader charges (18 atoms, 140 k-points, spin-polarised): 2.4 min on 16 vCPUs (AMD EPYC)."]}}